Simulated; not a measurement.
{"series": "A molecule breaks one of a surface atom's bonds (the etchant: H₂O; the proton's relay: none; the surface: amorphous Si₃N₄ with 4.3 F and 4.3 NH per nm²; the site: 1; the atom's end groups at first: F; the kind of bond: one to the solid; the earlier steps' gas: HF)", "what_changes": "the number of earlier steps on that atom", "about": "These values are gathered from the members' own records, and the series may have further members that aren't given here. A pair of members is compared in the methods that have both. The methods disagree on it if two put it in opposite orders, each by more than any stated margin, and it's otherwise too close to tell if one is within that margin. Signs are counted likewise. A percentage is null where the mean size is within the margin. Agreement between methods doesn't show that they're right.", "quantities": [{"quantity": "the barrier from the lowest earlier minimum on the surface to the saddle, in eV", "methods_and_checks": ["Plane-wave PAW DFT on slabs in VASP 6.6.1, with no zero-point terms. A learned potential proposed the structures, r²SCAN+rVV10 converged them, and any other method is a single point on those. Where 17 saddles from the same search were set against experiments, mostly for small molecules on silicon and metals, r²SCAN+rVV10's energy from the gas was off by 0.38 eV on average (70% of their mean size), and too low in 16. Against seven measured activation energies of eliminations from silanes, halodisilanes and germanes in the gas, r²SCAN+rVV10 with zero-point terms was off by 0.18 eV on average (8%), and missed our mark on the changes between like reactions (0.28 eV off, or about 100% of their mean size). On those molecules ωB97M-V (7%) and CCSD(T) (5%) met our marks. The highest step of one atom's removal didn't predict the measured activation energies of eight whole etches of Si and SiO₂, and missed our mark. Three of those, all by halogens or their atoms, had a stage for which no path to a stable product was found, and the other five were off by 0.8 eV on average (about 80%). These checks, and any counts of repeated searches, are from calculations in our DFT code, another code. The quickest 26 of 28 steps that were searched afresh in both codes had the same sort of outcome, though in one a search found only a part of the path. Their r²SCAN+rVV10 barriers and other energies differed by a mean 0.018 eV (under 2%), and by at most 0.05 eV but for two reaction energies (0.13 and 0.28 eV), whose searches probably found different products. The other 2 weren't compared. RPBE has no dispersion term, so can put a state that dispersion binds, as it does a large adsorbed molecule, far too high. The methods' agreement is therefore also counted without it."], "members": [{"member": "0, (*N)₃SiF, bond to *N (a back bond)", "note": "Its own record lists a doubt.", "r²SCAN+rVV10": 0.87, "HSE06-D3(BJ)": 0.95, "rev-vdW-DF2": 0.83, "RPBE": 1.02}, {"member": "2, (*N)SiF₃, bond to *N (a back bond)", "note": "Its own record lists a doubt.", "r²SCAN+rVV10": 1.33, "HSE06-D3(BJ)": 1.4, "rev-vdW-DF2": 1.27, "RPBE": 1.29}], "agreement": {"margin": 0.03, "all methods but RPBE": {"on_each_member's_sign": {"agree": 2, "disagree": 0}, "on_each_pair's_order": {"agree": 1, "disagree": 0}}, "all methods": {"on_each_member's_sign": {"agree": 2, "disagree": 0}, "on_each_pair's_order": {"agree": 1, "disagree": 0}}, "HSE06-D3(BJ) against r²SCAN+rVV10": {"on_each_member's_sign": {"agree": 2, "disagree": 0}, "on_each_pair's_order": {"agree": 1, "disagree": 0}, "mean_difference": 0.075, "mean_absolute_difference_as_percent_of_the_mean_size": 6.8, "mean_absolute_difference_in_changes_between_members_as_percent_of_their_mean_size": 2.2}, "rev-vdW-DF2 against r²SCAN+rVV10": {"on_each_member's_sign": {"agree": 2, "disagree": 0}, "on_each_pair's_order": {"agree": 1, "disagree": 0}, "mean_difference": -0.05, "mean_absolute_difference_as_percent_of_the_mean_size": 4.5, "mean_absolute_difference_in_changes_between_members_as_percent_of_their_mean_size": 4.3}, "RPBE against r²SCAN+rVV10": {"on_each_member's_sign": {"agree": 2, "disagree": 0}, "on_each_pair's_order": {"agree": 1, "disagree": 0}, "mean_difference": 0.055, "mean_absolute_difference_as_percent_of_the_mean_size": 8.6, "mean_absolute_difference_in_changes_between_members_as_percent_of_their_mean_size": 41.3}}}, {"quantity": "the largest rise on the whole way from the reactants to the products, any desorption included, in eV", "methods_and_checks": ["Plane-wave PAW DFT on slabs in VASP 6.6.1, with no zero-point terms. A learned potential proposed the structures, r²SCAN+rVV10 converged them, and any other method is a single point on those. Where 17 saddles from the same search were set against experiments, mostly for small molecules on silicon and metals, r²SCAN+rVV10's energy from the gas was off by 0.38 eV on average (70% of their mean size), and too low in 16. Against seven measured activation energies of eliminations from silanes, halodisilanes and germanes in the gas, r²SCAN+rVV10 with zero-point terms was off by 0.18 eV on average (8%), and missed our mark on the changes between like reactions (0.28 eV off, or about 100% of their mean size). On those molecules ωB97M-V (7%) and CCSD(T) (5%) met our marks. The highest step of one atom's removal didn't predict the measured activation energies of eight whole etches of Si and SiO₂, and missed our mark. Three of those, all by halogens or their atoms, had a stage for which no path to a stable product was found, and the other five were off by 0.8 eV on average (about 80%). These checks, and any counts of repeated searches, are from calculations in our DFT code, another code. The quickest 26 of 28 steps that were searched afresh in both codes had the same sort of outcome, though in one a search found only a part of the path. Their r²SCAN+rVV10 barriers and other energies differed by a mean 0.018 eV (under 2%), and by at most 0.05 eV but for two reaction energies (0.13 and 0.28 eV), whose searches probably found different products. The other 2 weren't compared. RPBE has no dispersion term, so can put a state that dispersion binds, as it does a large adsorbed molecule, far too high. The methods' agreement is therefore also counted without it."], "members": [{"member": "0, (*N)₃SiF, bond to *N (a back bond)", "note": "Its own record lists a doubt.", "r²SCAN+rVV10": 0.87, "HSE06-D3(BJ)": 0.95, "rev-vdW-DF2": 0.83, "RPBE": 1.02}, {"member": "2, (*N)SiF₃, bond to *N (a back bond)", "note": "Its own record lists a doubt.", "r²SCAN+rVV10": 1.33, "HSE06-D3(BJ)": 1.4, "rev-vdW-DF2": 1.27, "RPBE": 1.29}], "agreement": {"margin": 0.03, "all methods but RPBE": {"on_each_member's_sign": {"agree": 2, "disagree": 0}, "on_each_pair's_order": {"agree": 1, "disagree": 0}}, "all methods": {"on_each_member's_sign": {"agree": 2, "disagree": 0}, "on_each_pair's_order": {"agree": 1, "disagree": 0}}, "HSE06-D3(BJ) against r²SCAN+rVV10": {"on_each_member's_sign": {"agree": 2, "disagree": 0}, "on_each_pair's_order": {"agree": 1, "disagree": 0}, "mean_difference": 0.075, "mean_absolute_difference_as_percent_of_the_mean_size": 6.8, "mean_absolute_difference_in_changes_between_members_as_percent_of_their_mean_size": 2.2}, "rev-vdW-DF2 against r²SCAN+rVV10": {"on_each_member's_sign": {"agree": 2, "disagree": 0}, "on_each_pair's_order": {"agree": 1, "disagree": 0}, "mean_difference": -0.05, "mean_absolute_difference_as_percent_of_the_mean_size": 4.5, "mean_absolute_difference_in_changes_between_members_as_percent_of_their_mean_size": 4.3}, "RPBE against r²SCAN+rVV10": {"on_each_member's_sign": {"agree": 2, "disagree": 0}, "on_each_pair's_order": {"agree": 1, "disagree": 0}, "mean_difference": 0.055, "mean_absolute_difference_as_percent_of_the_mean_size": 8.6, "mean_absolute_difference_in_changes_between_members_as_percent_of_their_mean_size": 41.3}}}, {"quantity": "the saddle's energy from the gas, in eV", "methods_and_checks": ["Plane-wave PAW DFT on slabs in VASP 6.6.1, with no zero-point terms. A learned potential proposed the structures, r²SCAN+rVV10 converged them, and any other method is a single point on those. Where 17 saddles from the same search were set against experiments, mostly for small molecules on silicon and metals, r²SCAN+rVV10's energy from the gas was off by 0.38 eV on average (70% of their mean size), and too low in 16. Against seven measured activation energies of eliminations from silanes, halodisilanes and germanes in the gas, r²SCAN+rVV10 with zero-point terms was off by 0.18 eV on average (8%), and missed our mark on the changes between like reactions (0.28 eV off, or about 100% of their mean size). On those molecules ωB97M-V (7%) and CCSD(T) (5%) met our marks. The highest step of one atom's removal didn't predict the measured activation energies of eight whole etches of Si and SiO₂, and missed our mark. Three of those, all by halogens or their atoms, had a stage for which no path to a stable product was found, and the other five were off by 0.8 eV on average (about 80%). These checks, and any counts of repeated searches, are from calculations in our DFT code, another code. The quickest 26 of 28 steps that were searched afresh in both codes had the same sort of outcome, though in one a search found only a part of the path. Their r²SCAN+rVV10 barriers and other energies differed by a mean 0.018 eV (under 2%), and by at most 0.05 eV but for two reaction energies (0.13 and 0.28 eV), whose searches probably found different products. The other 2 weren't compared. RPBE has no dispersion term, so can put a state that dispersion binds, as it does a large adsorbed molecule, far too high. The methods' agreement is therefore also counted without it."], "members": [{"member": "0, (*N)₃SiF, bond to *N (a back bond)", "note": "Its own record lists a doubt.", "r²SCAN+rVV10": 0.23, "HSE06-D3(BJ)": 0.33, "rev-vdW-DF2": 0.25, "RPBE": 0.82}, {"member": "2, (*N)SiF₃, bond to *N (a back bond)", "note": "Its own record lists a doubt.", "r²SCAN+rVV10": 0.63, "HSE06-D3(BJ)": 0.74, "rev-vdW-DF2": 0.63, "RPBE": 1.08}], "agreement": {"margin": 0.03, "all methods but RPBE": {"on_each_member's_sign": {"agree": 2, "disagree": 0}, "on_each_pair's_order": {"agree": 1, "disagree": 0}}, "all methods": {"on_each_member's_sign": {"agree": 2, "disagree": 0}, "on_each_pair's_order": {"agree": 1, "disagree": 0}}, "HSE06-D3(BJ) against r²SCAN+rVV10": {"on_each_member's_sign": {"agree": 2, "disagree": 0}, "on_each_pair's_order": {"agree": 1, "disagree": 0}, "mean_difference": 0.105, "mean_absolute_difference_as_percent_of_the_mean_size": 24.4, "mean_absolute_difference_in_changes_between_members_as_percent_of_their_mean_size": 2.5}, "rev-vdW-DF2 against r²SCAN+rVV10": {"on_each_member's_sign": {"agree": 2, "disagree": 0}, "on_each_pair's_order": {"agree": 1, "disagree": 0}, "mean_difference": 0.01, "mean_absolute_difference_as_percent_of_the_mean_size": 2.3, "mean_absolute_difference_in_changes_between_members_as_percent_of_their_mean_size": 5.0}, "RPBE against r²SCAN+rVV10": {"on_each_member's_sign": {"agree": 2, "disagree": 0}, "on_each_pair's_order": {"agree": 1, "disagree": 0}, "mean_difference": 0.52, "mean_absolute_difference_as_percent_of_the_mean_size": 120.9, "mean_absolute_difference_in_changes_between_members_as_percent_of_their_mean_size": 35.0}}}, {"quantity": "the adsorption energy, in eV", "methods_and_checks": ["Plane-wave PAW DFT on slabs in VASP 6.6.1, with no zero-point terms. A learned potential proposed the structures, r²SCAN+rVV10 converged them, and any other method is a single point on those. Where 17 saddles from the same search were set against experiments, mostly for small molecules on silicon and metals, r²SCAN+rVV10's energy from the gas was off by 0.38 eV on average (70% of their mean size), and too low in 16. Against seven measured activation energies of eliminations from silanes, halodisilanes and germanes in the gas, r²SCAN+rVV10 with zero-point terms was off by 0.18 eV on average (8%), and missed our mark on the changes between like reactions (0.28 eV off, or about 100% of their mean size). On those molecules ωB97M-V (7%) and CCSD(T) (5%) met our marks. The highest step of one atom's removal didn't predict the measured activation energies of eight whole etches of Si and SiO₂, and missed our mark. Three of those, all by halogens or their atoms, had a stage for which no path to a stable product was found, and the other five were off by 0.8 eV on average (about 80%). These checks, and any counts of repeated searches, are from calculations in our DFT code, another code. The quickest 26 of 28 steps that were searched afresh in both codes had the same sort of outcome, though in one a search found only a part of the path. Their r²SCAN+rVV10 barriers and other energies differed by a mean 0.018 eV (under 2%), and by at most 0.05 eV but for two reaction energies (0.13 and 0.28 eV), whose searches probably found different products. The other 2 weren't compared. RPBE has no dispersion term, so can put a state that dispersion binds, as it does a large adsorbed molecule, far too high. The methods' agreement is therefore also counted without it."], "members": [{"member": "0, (*N)₃SiF, bond to *N (a back bond)", "note": "Its own record lists a doubt.", "r²SCAN+rVV10": -0.64, "HSE06-D3(BJ)": -0.61, "rev-vdW-DF2": -0.58, "RPBE": -0.2}, {"member": "2, (*N)SiF₃, bond to *N (a back bond)", "note": "Its own record lists a doubt.", "r²SCAN+rVV10": -0.69, "HSE06-D3(BJ)": -0.65, "rev-vdW-DF2": -0.64, "RPBE": -0.22}], "agreement": {"margin": 0.03, "all methods but RPBE": {"on_each_member's_sign": {"agree": 2, "disagree": 0}, "on_each_pair's_order": {"agree": 1, "disagree": 0}}, "all methods": {"on_each_member's_sign": {"agree": 2, "disagree": 0}, "on_each_pair's_order": {"agree": 0, "disagree": 0, "too_close_to_tell": 1}}, "HSE06-D3(BJ) against r²SCAN+rVV10": {"on_each_member's_sign": {"agree": 2, "disagree": 0}, "on_each_pair's_order": {"agree": 1, "disagree": 0}, "mean_difference": 0.035, "mean_absolute_difference_as_percent_of_the_mean_size": 5.3, "mean_absolute_difference_in_changes_between_members_as_percent_of_their_mean_size": 20.0}, "rev-vdW-DF2 against r²SCAN+rVV10": {"on_each_member's_sign": {"agree": 2, "disagree": 0}, "on_each_pair's_order": {"agree": 1, "disagree": 0}, "mean_difference": 0.055, "mean_absolute_difference_as_percent_of_the_mean_size": 8.3, "mean_absolute_difference_in_changes_between_members_as_percent_of_their_mean_size": 20.0}, "RPBE against r²SCAN+rVV10": {"on_each_member's_sign": {"agree": 2, "disagree": 0}, "on_each_pair's_order": {"agree": 0, "disagree": 0, "too_close_to_tell": 1}, "mean_difference": 0.455, "mean_absolute_difference_as_percent_of_the_mean_size": 68.4, "mean_absolute_difference_in_changes_between_members_as_percent_of_their_mean_size": 60.0}}}, {"quantity": "the reaction energy, in eV", "methods_and_checks": ["Plane-wave PAW DFT on slabs in VASP 6.6.1, with no zero-point terms. A learned potential proposed the structures, r²SCAN+rVV10 converged them, and any other method is a single point on those. Where 17 saddles from the same search were set against experiments, mostly for small molecules on silicon and metals, r²SCAN+rVV10's energy from the gas was off by 0.38 eV on average (70% of their mean size), and too low in 16. Against seven measured activation energies of eliminations from silanes, halodisilanes and germanes in the gas, r²SCAN+rVV10 with zero-point terms was off by 0.18 eV on average (8%), and missed our mark on the changes between like reactions (0.28 eV off, or about 100% of their mean size). On those molecules ωB97M-V (7%) and CCSD(T) (5%) met our marks. The highest step of one atom's removal didn't predict the measured activation energies of eight whole etches of Si and SiO₂, and missed our mark. Three of those, all by halogens or their atoms, had a stage for which no path to a stable product was found, and the other five were off by 0.8 eV on average (about 80%). These checks, and any counts of repeated searches, are from calculations in our DFT code, another code. The quickest 26 of 28 steps that were searched afresh in both codes had the same sort of outcome, though in one a search found only a part of the path. Their r²SCAN+rVV10 barriers and other energies differed by a mean 0.018 eV (under 2%), and by at most 0.05 eV but for two reaction energies (0.13 and 0.28 eV), whose searches probably found different products. The other 2 weren't compared. RPBE has no dispersion term, so can put a state that dispersion binds, as it does a large adsorbed molecule, far too high. The methods' agreement is therefore also counted without it."], "members": [{"member": "0, (*N)₃SiF, bond to *N (a back bond)", "note": "Its own record lists a doubt.", "r²SCAN+rVV10": -1.69, "HSE06-D3(BJ)": -1.58, "rev-vdW-DF2": -1.48, "RPBE": -1.14}, {"member": "2, (*N)SiF₃, bond to *N (a back bond)", "note": "Its own record lists a doubt. It's to the lowest product found. The path's own is +0.08 eV in r²SCAN+rVV10.", "r²SCAN+rVV10": -0.07, "HSE06-D3(BJ)": 0.05, "rev-vdW-DF2": -0.06, "RPBE": -0.39}], "agreement": {"margin": 0.03, "all methods but RPBE": {"on_each_member's_sign": {"agree": 1, "disagree": 1}, "on_each_pair's_order": {"agree": 1, "disagree": 0}}, "all methods": {"on_each_member's_sign": {"agree": 1, "disagree": 1}, "on_each_pair's_order": {"agree": 1, "disagree": 0}}, "HSE06-D3(BJ) against r²SCAN+rVV10": {"on_each_member's_sign": {"agree": 1, "disagree": 1}, "on_each_pair's_order": {"agree": 1, "disagree": 0}, "mean_difference": 0.115, "mean_absolute_difference_as_percent_of_the_mean_size": 13.1, "mean_absolute_difference_in_changes_between_members_as_percent_of_their_mean_size": 0.6}, "rev-vdW-DF2 against r²SCAN+rVV10": {"on_each_member's_sign": {"agree": 2, "disagree": 0}, "on_each_pair's_order": {"agree": 1, "disagree": 0}, "mean_difference": 0.11, "mean_absolute_difference_as_percent_of_the_mean_size": 12.5, "mean_absolute_difference_in_changes_between_members_as_percent_of_their_mean_size": 12.3}, "RPBE against r²SCAN+rVV10": {"on_each_member's_sign": {"agree": 2, "disagree": 0}, "on_each_pair's_order": {"agree": 1, "disagree": 0}, "mean_difference": 0.115, "mean_absolute_difference_as_percent_of_the_mean_size": 49.4, "mean_absolute_difference_in_changes_between_members_as_percent_of_their_mean_size": 53.7}}}]}